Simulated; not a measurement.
{"formula": "Rb2CuVCl6", "space_group": "P-3m1", "property": "relaxed structure and formation energy", "method": {"name": "r²SCAN+U+rVV10 (U = 1 eV on V)", "program": "dft", "known_error": "On oxides and halides with a U in our tests, it missed measured formation enthalpies by 0.03 eV per atom and volumes by 2% on average. Its competing phases and elements may have used any of our builds. Put on one zero, their energies agreed within 0.13 meV per atom in nine of ten, but about one magnetic run in fifty ended in another state."}, "notes": ["A learned potential took the relaxation's first steps, and DFT finished it. No distortion of lower symmetry was looked for, except any that an order of spins or orbitals brings, so the crystal may be unstable against one.", "The hull is built from a list of measured and predicted phases of these elements, in the same method. Most of those were relaxed by a learned potential and then loosely by DFT, which in a few left the potential's cell as it was.", "The energies of the metals with a U, and of O₂, F₂ and Cl₂, each have a shift that is fitted to measured formation enthalpies.", "The formation energy is relative to bcc Rb, fcc Cu, V's fitted energy and Cl₂'s fitted energy.", "Our list of phases has no other structure of this formula, so none was compared.", "r²SCAN binds monovalent Cu in halides too weakly against divalent Cu and the metal, by 0.3 to 0.5 eV for each Cu atom in our tests against measurement. So it makes the real CuCl, CuBr and CuI unstable, and halides with less Cu too stable.", "In our tests on five chlorides and bromides, the gap in r²SCAN with a U was up to 1.5 eV too narrow.", "r²SCAN+U+rVV10 can choose the wrong magnetic order, or give one to a crystal that really has none."], "caution": "Some of these results are doubtful; see the notes after them.", "structure": {"cell": {"a": 6.963, "c": 5.793}, "sites": [["Rb", "2d", "1/3", "2/3", 0.2446], ["Cu", "1a", 0, 0, 0], ["V", "1b", 0, 0, 0.5], ["Cl", "6i", 0.1635, 0.8365, 0.7377]], "relaxed_in": "r²SCAN+U+rVV10 (U = 1 eV on V)", "before_relaxation": {"source": "a calculated one, made by putting other elements into a structure from the Materials Project or the Crystallography Open Database and relaxing it with the learned potential PET-OMat", "space_group": "P-3m1", "cell": {"a": 7.133, "c": 6.043}, "sites": [["Rb", "2d", "1/3", "2/3", 0.2611], ["Cu", "1a", 0, 0, 0], ["V", "1b", 0, 0, 0.5], ["Cl", "6i", 0.1583, 0.8417, 0.7352]]}}, "values": {"formation_energy_eV_per_atom": -1.667, "energy_above_hull_meV_per_atom": 1, "band_gap_eV": 0.11, "gap_is_direct": false, "least_direct_gap_eV": 0.15, "density_g_per_cm3": 3.4, "volume_Å3_per_atom": 24.32, "magnetic_order": "ferromagnetic", "kind_of_order_is_decided_in_this_method": false, "net_moment_μB_per_formula_unit": 2.0, "dimensions_of_bonding": 3, "is_polar": false, "nearest_neighbours_Å": {"V–Cl": 2.41, "Cu–Cl": 2.49, "Rb–Cl": 3.48}, "neighbours": {"Rb": "12 Cl (6 at 3.48, 3 at 3.51 and 3 at 3.58 Å) [RbCl₁₂ anticuboctahedron]", "Cu": "6 Cl at 2.49 Å and 2 V at 2.90 Å [CuCl₆ octahedron, angles 87 to 93°]", "V": "6 Cl at 2.41 Å and 2 Cu at 2.90 Å [VCl₆ octahedron]", "Cl": "1 V at 2.41 Å, 1 Cu at 2.49 Å (V–Cl–Cu 73°) and 4 Rb (2 at 3.48, 1 at 3.51 and 1 at 3.58 Å)"}, "lowest_mixture_of_other_formulas": [{"formula": "Rb3V2Cl9", "space_group": "P6_3/mmc", "share_of_atoms": 0.7, "formation_energy_eV_per_atom": -1.888, "structure_is_by_analogy": true}, {"formula": "RbCuCl3", "space_group": "I4/mcm", "share_of_atoms": 0.25, "formation_energy_eV_per_atom": -1.384, "structure_is_from": "the Materials Project"}, {"formula": "Cu", "share_of_atoms": 0.05}], "energy_above_that_mixture_meV_per_atom": 1}, "notes_on_the_results": {"notes": ["Another state ties with parallel spins, which are shown by convention.", "Through its 6 Cl, Cu shares faces with 2 V. Through its 6 Cl, V shares faces with 2 Cu. That count leaves out Rb.", "The magnetic order is undecided, since the lowest states are too close to rank with confidence.", "The gap depends on the order: in r²SCAN+U+rVV10 and on the same k-points, another state, with opposed spins and no net moment, has a gap that is 0.09 eV wider.", "Occupations of the d shells' natural orbitals, out of 1 for each spin, with U = 1 eV on V: V, majority 0.99 × 2, 0.27 × 2, 0.24 and minority 0.22 × 2, 0.11, 0.06 × 2.", "The electrons with a U may settle in several states, and this is the lowest that a search found in this cell.", "The band gap is indirect, from M to A. Both edges of the gap belong to the majority spin. The least direct gap within one spin lies at A."]}, "run_times": {"relaxation_and_ground_state": ["r²SCAN+U+rVV10 single point (10 atoms, 48 k-points, spin-polarised): 60 s on 4 vCPUs (Intel Xeon).", "r²SCAN+U+rVV10 search for the lowest filling of the orbitals, 2 runs (10 atoms, spin-polarised, light settings): 21 s (18 k-points) and 4.2 min (12 k-points) on 4 vCPUs (Intel Xeon).", "r²SCAN+U+rVV10 single point, 12 runs (10 atoms): from 11 s (60 k-points, spin-polarised, light settings) to 43 s (48 k-points, spin-polarised) on 4 vCPUs (Intel Xeon), summing to 4.6 min.", "r²SCAN+U+rVV10 single point, 9 runs (spin-polarised): from 5 s (20 atoms, 36 k-points, light settings) to 36 s (20 atoms, 90 k-points) on 16 vCPUs, summing to 2.7 min.", "r²SCAN+U+rVV10 relaxation (10 atoms, 80 k-points, spin-polarised, 6 steps): 15 s on 16 vCPUs (Intel Xeon).", "r²SCAN+U+rVV10 single point with band energies, 3 runs (10 atoms, 180 k-points, spin-polarised): from 14 s (bands at 21 k-points) to 34 s (bands at 94 k-points) on 16 vCPUs (Intel Xeon), summing to 63 s.", "Together these used 1.7 vCPU-hours."]}}